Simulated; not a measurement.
{"reaction": "Nb(NtBu)(NMe2)3 → Nb(NtBu)(NMe2)2 + NMe2", "what": "Loss of NMe2 from (tert-butylimido)tris(dimethylamido)niobium as a radical, in the gas", "ligands": {"NtBu": "tert-butylimido", "NMe2": "dimethylamido"}, "about": "Each species is calculated as one uncharged molecule in vacuum, in its lowest form found, whatever its form in a real solid, liquid or vapour. Molecules are chosen to fill series, and some have never been made.", "series": ["Loss of NMe2 from M(NtBu)(NMe2)3 as a radical, in the gas", "Loss of X from Nb(NtBu)X3 as a radical, in the gas"], "method": {"program": "The DFT code, in Gaussian basis sets, with all electrons and scalar relativity (X2C).", "structures": "Shapes, conformers and spins were searched with the learned potential OrbMol-v2. The lowest few of each spin were then relaxed in PBE0-D3(BJ), which also gave the harmonic vibrations. That used x2c-TZVPPall on C and H, and the energies' basis on other atoms.", "energies": "Single points on those structures, each with a search for lower electronic states, in x2c-TZVPPall (quadruple zeta from K on) with added diffuse functions, and with no counterpoise correction. Open shells are unrestricted, and so is a singlet where that lowers it. Each species has the spin that is lowest in ωB97M-V, which is the main method. ωB97M(2) is a double hybrid. Its second-order term can fail badly for a partly filled d shell, above all in the first row.", "CCSD(T)": "On restricted Hartree–Fock orbitals, in x2c-TZVPPall, plus MP2's change on going to x2c-QZVPPall with added diffuse functions. Hf to Hg instead have cc-pwCVTZ-PP and cc-pwCVQZ-PP, with core potentials. The valence is correlated, with any shells just under it, and the rest is frozen. It isn't extrapolated to a complete basis.", "thermal_terms": "An ideal gas at 1 bar, of rigid rotors with PBE0-D3(BJ)'s unscaled harmonic vibrations. The entropy of modes under about 100 cm⁻¹ is damped by Grimme's formula. Only one conformer counts, so entropies and free energies of floppy molecules are rough. All the methods share these terms, and the spin–orbit shift.", "charges_and_bond_orders": "Intrinsic charges and spin populations come from the DFT code's own form of intrinsic atomic orbitals, and bond orders are Wiberg–Mayer indices in similar orbitals.", "spin_orbit_coupling": "Its shift is that of self-consistent two-component PBE0, in a triple-zeta basis with spin–orbit core potentials on heavy atoms. A light degenerate radical has its first-order lowering instead, and a free F, Cl or Br atom has its hydride's shift plus that lowering (an atom's from the DFT code's built-in PBE atom)."}, "check_against_measurements": "This reaction counts as unchecked, as the check had too few cases like it. On 30 measured transition metals' bond enthalpies (nearly all to F, Cl or methyl, and none of them to Zr or Hf), ωB97M-V is off by a mean of 18 kJ/mol (4.8%), and passes the marks that were set beforehand.", "check_of_the_search": "Of 139 random reactions that were searched again, with 2.5 times the effort and other random starts, 0 of 263 species and 2 of 32 saddles came out over 4 kJ/mol lower. The largest fall in a barrier was 41 kJ/mol (13%). The reaction enthalpies moved by a mean of 0.1 kJ/mol (0.04%). That leaves out 1 whose repeat hadn't ended.", "products_less_reactants": {"enthalpy_at_298_K_kJ_per_mol": {"ωB97M-V": 347.4, "PBE0-D3(BJ)": 338.8, "r²SCAN-D4": 328.3, "ωB97M(2)": 357.0, "CCSD(T)": 354.3}, "agreement": "The 5 values agree on its sign. They span 29 kJ/mol, or 8% of ωB97M-V's.", "its_parts_kJ_per_mol": {"ωB97M-V electronic energy": 358.2, "spin–orbit shift": -0.1, "PBE0-D3(BJ) zero-point energy": -13.5, "heating to 298 K": 2.7}, "PBE0-D3(BJ)_entropy_at_298_K_J_per_mol_K": 213, "ωB97M-V_Gibbs_energy_at_1_bar_kJ_per_mol": {"298 K": 284, "500 K": 241, "700 K": 198}, "D3(BJ)_dispersion's_part_of_PBE0's_value_kJ_per_mol": 24.8}, "the_broken_bond_in_PBE0-D3(BJ)": {"ligand": "NMe2", "distances_Å": {"Nb–N": 2.001}, "bond_order": 0.9, "relaxed_force_constant_N_per_m": 301, "ligand's_intrinsic_charge_e": -0.33, "ligand's_Bader_charge_e": -0.53, "electronic_energy_to_part_the_unrelaxed_fragments_kJ_per_mol": 373, "their_relaxation_afterwards_kJ_per_mol": {"the rest": -22, "the ligand": -1}}, "ceilings_on_the_rate": {"method": "A rough ceiling, as no path was searched: the equilibrium constant, times the rate at which the two products would rejoin if every collision of hard spheres 5 Å across did so, and at most kT/h. A barrier to rejoining, a change of spin or the need to line up makes the real rate lower, perhaps by powers of ten. It's the forward rate alone, in the high-pressure limit, so a small molecule at a reactor's pressure can be far slower, and a surface far faster. The rates aren't checked against measurements, and an error of 10 kJ/mol changes one 8-fold at 300 °C. The methods share their entropies, whose error can be tenfold too, and isn't in the spread.", "200 °C": {"log10_of_the_rate_per_s": {"ωB97M-V": -17.4, "PBE0-D3(BJ)": -16.4, "r²SCAN-D4": -15.3, "ωB97M(2)": -18.5, "CCSD(T)": -18.2}, "spread_across_methods_in_powers_of_ten": 3.2, "in_ωB97M-V": {"set_by": "the products' parting", "ΔH_kJ_per_mol": 346, "log10_of_the_prefactor_of_exp(−ΔH/RT)_per_s": 20.8}}, "300 °C": {"log10_of_the_rate_per_s": {"ωB97M-V": -10.8, "PBE0-D3(BJ)": -10.0, "r²SCAN-D4": -9.0, "ωB97M(2)": -11.6, "CCSD(T)": -11.4}, "spread_across_methods_in_powers_of_ten": 2.6, "in_ωB97M-V": {"set_by": "the products' parting", "ΔH_kJ_per_mol": 345, "log10_of_the_prefactor_of_exp(−ΔH/RT)_per_s": 20.7}}, "400 °C": {"log10_of_the_rate_per_s": {"ωB97M-V": -6.1, "PBE0-D3(BJ)": -5.4, "r²SCAN-D4": -4.6, "ωB97M(2)": -6.9, "CCSD(T)": -6.6}, "spread_across_methods_in_powers_of_ten": 2.2, "in_ωB97M-V": {"set_by": "the products' parting", "ΔH_kJ_per_mol": 344, "log10_of_the_prefactor_of_exp(−ΔH/RT)_per_s": 20.6}}}, "species": [{"species": "Nb(NtBu)(NMe2)3", "name": "(tert-butylimido)tris(dimethylamido)niobium", "formula": "C10H27N4Nb", "spin": "singlet", "starts_relaxed": {"by the learned potential": 40, "by DFT, until clearly higher": 2}, "in_PBE0-D3(BJ)": {"bonds_to_the_centre": [{"ligand": "NtBu", "count": 1, "distances_Å": {"Nb–N": 1.755}, "bond_order": 2.07, "relaxed_force_constant_N_per_m": 689, "ligand's_intrinsic_charge_e": -0.38}, {"ligand": "NMe2", "count": 3, "distances_Å": {"Nb–N": 2.001}, "bond_order": 0.9, "relaxed_force_constant_N_per_m": 301, "ligand's_intrinsic_charge_e": -0.33}], "angles_degrees": {"N–Nb–N": [108, 111]}, "centre's_charge_e": {"intrinsic": 1.36, "Bader": 2.41}, "dipole_moment_D": 0.88, "highest_filled_level_eV": -5.56, "orbital_gap_eV": 5.28, "zero_point_energy_kJ_per_mol": 974.9, "entropy_at_298_K_J_per_mol_K": 638, "strongest_harmonic_infrared_bands_[cm⁻¹,km/mol]": [[989, 373], [1290, 239], [1321, 358], [2968, 674], [3004, 242]], "atoms_Å": "Nb 0.000 0.000 0.000; C -1.075 -3.695 -0.956; C 0.241 -2.952 -1.180; C 1.375 -3.687 -0.467; C 0.539 -2.874 -2.677; N 0.132 -1.625 -0.650; H -1.893 -3.177 -1.459; H -1.017 -4.713 -1.348; H -1.304 -3.747 0.110; H 2.319 -3.159 -0.611; H 1.173 -3.748 0.603; H 1.484 -4.702 -0.857; H -0.259 -2.340 -3.195; H 1.478 -2.343 -2.849; H 0.624 -3.874 -3.108; C 2.570 -0.579 1.679; N 1.599 0.344 1.153; C 1.928 1.711 1.471; H 3.575 -0.377 1.281; H 2.635 -0.509 2.774; H 2.301 -1.602 1.421; H 2.917 1.992 1.081; H 1.938 1.888 2.556; H 1.208 2.410 1.033; C 0.259 1.070 -2.922; N -0.053 1.283 -1.534; C -0.556 2.612 -1.292; H -0.624 1.215 -3.561; H 1.029 1.774 -3.270; H 0.630 0.059 -3.078; H 0.188 3.383 -1.542; H -1.459 2.818 -1.885; H -0.831 2.753 -0.241; C -2.803 -0.798 1.124; N -1.686 0.108 1.072; C -1.820 1.185 2.020; H -3.747 -0.282 0.894; H -2.914 -1.244 2.123; H -2.674 -1.604 0.404; H -2.705 1.805 1.813; H -1.913 0.809 3.049; H -0.947 1.845 2.004"}}, {"species": "Nb(NtBu)(NMe2)2", "name": "(tert-butylimido)bis(dimethylamido)niobium", "formula": "C8H21N3Nb", "spin": "doublet", "⟨S²⟩_in_ωB97M-V": 0.756, "starts_relaxed": {"by the learned potential": 32, "by DFT, until clearly higher": 2}, "in_PBE0-D3(BJ)": {"bonds_to_the_centre": [{"ligand": "NtBu", "count": 1, "distances_Å": {"Nb–N": 1.753}, "bond_order": 2.09, "relaxed_force_constant_N_per_m": 683, "ligand's_intrinsic_charge_e": -0.39}, {"ligand": "NMe2", "count": 2, "distances_Å": {"Nb–N": 2.001}, "bond_order": 0.95, "relaxed_force_constant_N_per_m": 272, "ligand's_intrinsic_charge_e": -0.32}], "angles_degrees": {"N–Nb–N": [113, 134]}, "centre's_charge_e": {"intrinsic": 1.03, "Bader": 1.91}, "centre's_intrinsic_spin_population": 1.14, "dipole_moment_D": 1.71, "highest_filled_level_eV": -4.8, "orbital_gap_eV": 3.54, "zero_point_energy_kJ_per_mol": 758.6, "entropy_at_298_K_J_per_mol_K": 572, "strongest_harmonic_infrared_bands_[cm⁻¹,km/mol]": [[988, 202], [1286, 144], [1314, 382], [2980, 470], [3128, 157]], "atoms_Å": "Nb 0.000 0.000 0.000; C 1.266 3.743 -0.113; C -0.150 3.182 0.009; C -0.994 3.638 -1.180; C -0.787 3.665 1.312; N -0.085 1.750 0.009; H 1.729 3.402 -1.041; H 1.881 3.400 0.721; H 1.252 4.835 -0.112; H -2.000 3.221 -1.111; H -1.068 4.727 -1.208; H -0.547 3.295 -2.115; H -0.197 3.331 2.167; H -1.796 3.262 1.410; H -0.847 4.756 1.338; C -1.410 -0.186 2.760; N -0.801 -0.843 1.629; C -0.819 -2.278 1.781; H -1.388 0.895 2.631; H -0.883 -0.432 3.692; H -2.456 -0.498 2.885; H -1.844 -2.662 1.869; H -0.359 -2.779 0.923; H -0.267 -2.596 2.676; C 1.051 -2.153 -1.818; N 0.886 -0.730 -1.639; C 1.426 0.007 -2.756; H 2.111 -2.428 -1.911; H 0.646 -2.714 -0.970; H 0.535 -2.509 -2.719; H 2.499 -0.194 -2.883; H 1.294 1.077 -2.607; H 0.928 -0.275 -3.695"}}, {"species": "NMe2", "name": "dimethylaminyl radical", "formula": "C2H6N", "smiles": "C[N]C", "spin": "doublet", "⟨S²⟩_in_ωB97M-V": 0.754}], "run_times": ["search over shapes, conformers and spins, with the learned potential OrbMol-v2, 3 runs (9 to 42 atoms): 11 to 561 s each on 4 vCPUs (AMD EPYC).", "PBE0-D3(BJ) relaxations and vibrations, in the DFT code, 2 runs (33 to 42 atoms): 876 to 1,001 s each on 16 vCPUs (AMD EPYC, Intel Xeon).", "single points in four functionals, with PBE0's charges and bond orders, in the DFT code, 2 runs (33 to 42 atoms): 328 to 424 s each on 16 vCPUs (AMD EPYC).", "PBE0-D3(BJ) relaxations and vibrations, in the DFT code (9 atoms): 16 s on 4 vCPUs (AMD EPYC).", "single points in four functionals, with PBE0's charges and bond orders, in the DFT code (9 atoms): 31 s on 4 vCPUs (AMD EPYC).", "PBE0 single points without and with spin–orbit coupling, in the DFT code, 2 runs (33 to 42 atoms): 50 to 222 s each on 16 vCPUs (AMD EPYC).", "CCSD(T) in a triple-zeta basis, and MP2 in a quadruple-zeta one, in the DFT code, 2 runs (33 to 42 atoms): 171 to 536 s each on one H200.", "PBE0 single points without and with spin–orbit coupling, in the DFT code (9 atoms): 23 s on 4 vCPUs (AMD EPYC).", "CCSD(T) in a triple-zeta basis, and MP2 in a quadruple-zeta one, in the DFT code (9 atoms): 28 s on 8 vCPUs (AMD EPYC).", "PBE0-D3(BJ) single points of the two unrelaxed fragments, in the DFT code (33 atoms): 30 s on 16 vCPUs (AMD EPYC)."]}